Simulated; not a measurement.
{"formula": "SrCu10In", "space_group": "Pmmm", "property": "optical response and colour of a metal", "method": {"name": "r²SCAN", "program": "dft", "known_error": "In our tests on 21 metals, its reflectance near 633 nm missed the measured one by 4 percentage points in the median, but by 19 to 28 in copper, TiN and AuAl₂, and in an earlier test by 38 in VN."}, "notes": ["The spectrum is that of independent particles, without local fields or spin–orbit coupling. The free electrons' damping isn't calculated, but taken as 0.1 eV. The transitions between bands are smeared by 0.1 eV, and their lifetimes, which would smooth peaks and dips, are left out.", "A reflectance is a flat surface's at normal incidence, and the colour is that of its mirror reflection in daylight. They and ε are means over polarisations. The film is free-standing and has that mean ε, and the sunlight is AM1.5G. The sphere is far smaller than the wavelength, and a value for a range is a mean over photon energy.", "r²SCAN puts the filled d bands of Cu too high, so any transitions from them begin too low, in a true metal by some tenths of an eV.", "The lowest plasmon is taken as the first energy at which ε₁ rises through zero with an ε₂ under 2, or under 5 if that zero is sharp. The strongest peak of energy loss can lie far higher. Over 8 eV ε₁ often grazes zero, so the plasmon can be many eV wide, and another zero could have counted. Its energy hasn't been tested against measurement."], "structure": {"cell": {"a": 4.072, "b": 4.97, "c": 8.72}, "sites": [["Sr", "1a", 0, 0, 0], ["Cu", "1d", 0.5, 0, 0.5], ["Cu", "1f", 0.5, 0.5, 0], ["Cu", "2q", 0, 0, 0.3477], ["Cu", "2r", 0, 0.5, 0.191], ["Cu", "4v", 0.5, 0.2515, 0.2569], ["In", "1g", 0, 0.5, 0.5]], "relaxed_in": "r²SCAN", "starting_structure": "a calculated one from the Alexandria database"}, "values": {"unscreened_plasma_energy_of_free_electrons_eV": 5.49, "least_unscreened_plasma_energy_over_polarisations_eV": 5.05, "polarisation_of_plasmon_and_onset": "along a", "lowest_plasmon_eV": 8.95, "interband_onset_eV": null, "reflectance_percent": {"450 nm": 59, "550 nm": 65, "633 nm": 70, "650 nm": 72}, "permittivity_at_633_nm": {"ε1": -12, "ε2": 13}, "interband_ε2": {"0.5 eV": 81, "0.75 eV": 57, "1 eV": 43, "1.25 eV": 28, "1.5 eV": 20, "2 eV": 12, "3 eV": 8.0, "5 eV": 4.3}, "plasmonic_quality_−ε1/ε2_at_633_nm": 0.95, "colour_CIELAB": {"L*": 85, "a*": 1, "b*": 5, "C*": 6}, "sunlight_absorbed_by_an_opaque_piece_percent": 27, "daylight_through_a_10_nm_film_percent": 32, "width_of_hyperbolic_range_eV": 0.0, "absorption_of_a_small_sphere_in_water_um2_per_um3": {"400 to 700 nm": 22, "700 to 1350 nm": 3.3}, "mean_interband_ε2_from_800_to_2500_nm": 43}, "ground_state": {"method": "r²SCAN", "program": "dft", "energy_above_hull_meV_per_atom": 95, "magnetic_order": "none"}, "notes_on_the_results": {"notes": ["The free electrons' plasma energy is 5.49 eV (6.0 along a, 5.4 along b and 5.0 along c). The plasmon is given for light polarised along a, where the crystal conducts best. That polarisation's ε₁ first rises through zero at 7.96 eV, but with an ε₂ of 2.1 that is too damped to count as a plasmon. With such a loss a zero counts only if its width is under a fifth of its energy, and this one's width is 4.79 eV. The lowest zero that is sharp, or has little loss, is the plasmon at 8.95 eV.", "For light polarised along a, the ε₂ of the transitions between bands is already over 1 at 0.3 eV, the lowest energy that is looked at, so no onset is given. A clear window, in which it stays under 1 just above the plasmon, is looked for only where the plasmon lies under 5 eV.", "At 633 nm, depending on the polarisation, it reflects 73% along a, 68% along b and 69% along c, a contrast of 5 points.", "The absorption of a small sphere of it in water has no strong, clear peak between 0.5 and 5 eV, but rises to 106 μm² per μm³ by 5 eV. The sphere's plasmon needs ε₁ near −3.5 and a small ε₂."]}, "run_times": {"this_property": ["r²SCAN single point with independent-particle optics (12 atoms, 336 k-points, 168-point k-mesh for the optics, 170 bands, k·p interpolation between the k-points): 5.4 min on 4 vCPUs (Intel Xeon)."]}}